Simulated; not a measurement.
{"formula": "K2EuNb6F18", "space_group": "R-3", "property": "electric field gradients and quadrupole couplings", "method": {"name": "r²SCAN", "program": "dft", "known_error": "In our tests on 74 crystals, none a known magnet or with a U, 83 quadrupole couplings lay typically 10% from the measured ones, but small ones can be far off, and in four salts with nearly degenerate d orbitals Fe's Mössbauer splittings were mostly 1.6 to 3 times too large."}, "notes": ["The gradients are for atoms at rest. Vzz is the tensor's principal value of largest size. A coupling is the size of eQVzz/h, for the isotope's tabulated quadrupole moment Q (Stone, IAEA, INDC(NDS)-0833, 2021). A site's number counts its element's sites in the structure's order.", "Spin–orbit coupling is left out, which can move the gradients at and beside Eu. In our tests it moved some heavy elements' by next to nothing, and Bi's in Bi₂Se₃ by over half.", "We haven't compared a gradient at Eu with measurement, so the known error doesn't cover it.", "The gradients are those of the magnetic state, whose order, uneven filling of the orbitals or slight distortion can give a site a gradient or an asymmetry that the structure's symmetry forbids. Where it makes a site's atoms differ, the largest is given. An NQR line leaves out the hyperfine field of that order, which would split it.", "The remaining notes are on the crystal's structure and ground state.", "r²SCAN can make the volume of a compound of divalent Eu 5% too small.", "r²SCAN puts europium's filled 4f states too high, so the real gap may be much wider than r²SCAN's.", "r²SCAN can choose the wrong magnetic order, or give one to a crystal that really has none."], "caution": "The crystal's structure or ground state is in some doubt; see the notes after the results.", "values": {"sites": {"K": {"Vzz_1e21_V_per_m2": 0.92, "asymmetry": 0.0, "isotope": "39K", "quadrupole_coupling_size_MHz": 1.34, "highest_NQR_line_MHz": 0.668}, "Eu": {"Vzz_1e21_V_per_m2": -0.94, "asymmetry": 0.0, "isotope": "151Eu", "quadrupole_coupling_size_MHz": 20.5, "highest_NQR_line_MHz": 6.15}, "Nb": {"Vzz_1e21_V_per_m2": -16.5, "asymmetry": 0.08, "Vzz_axis": "towards a neighbouring F", "isotope": "93Nb", "quadrupole_coupling_size_MHz": 128, "highest_NQR_line_MHz": 21.3}, "F1": {"Vzz_1e21_V_per_m2": 4.87, "asymmetry": 0.47}, "F2": {"Vzz_1e21_V_per_m2": -5.66, "asymmetry": 0.16}, "F3": {"Vzz_1e21_V_per_m2": -4.99, "asymmetry": 0.24}}}, "structure": {"cell": {"a": 7.884, "c": 22.586}, "sites": [["K", "6c", 0, 0, 0.2778], ["Eu", "3a", 0, 0, 0], ["Nb", "18f", 0.041, 0.2189, 0.5496], ["F", "18f", 0.0453, 0.268, 0.9389], ["F", "18f", 0.0602, 0.2398, 0.1685], ["F", "18f", 0.0429, 0.2319, 0.3914]], "relaxed_in": "r²SCAN", "starting_structure": "a guess, made by putting other elements into another crystal's structure, and relaxing or resizing it with learned potentials"}, "ground_state": {"method": "r²SCAN", "program": "dft", "energy_above_hull_meV_per_atom": 3, "magnetic_order": "ferromagnetic", "kind_of_order_is_decided_in_this_method": false}, "notes_on_the_results": {"notes": ["Among the atoms of Nb, Vzz lies along 3 different directions.", "By Löwdin's projections, Nb's d orbitals hold 3.53 electrons, and dxy + dx²−y² − (dxz + dyz)/2 − dz² is −0.51, with z along the axis of Vzz. These counts move charge from anions to cations, so they compare only between sites with like neighbours, and to about 0.03 electron. A positive imbalance makes Vzz more positive, but uneven p orbitals, which aren't counted, often outweigh it.", "The remaining notes are on the crystal's structure and ground state.", "The magnetic order is undecided, since the lowest states are too close to rank with confidence. The spins lie 7.9 Å or more apart and hardly couple, so they would be paramagnetic at all but the lowest temperatures."]}, "run_times": {"this_property": ["r²SCAN single point with electric field gradients, 2 runs (27 atoms, spin-polarised): 12 min (162 k-points) and 19 min (320 k-points) on 16 vCPUs (Intel Xeon).", "r²SCAN single point (27 atoms, 320 k-points, spin-polarised): 26 min on 16 vCPUs (Intel Xeon).", "Together these used 15 vCPU-hours."]}}